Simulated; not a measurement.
{"formula": "LaCr4Se8", "space_group": "R-3m", "property": "band gap", "method": {"name": "HSE06, without phonons or spin–orbit coupling", "program": "dft", "known_error": "In our tests HSE06 left no gap in two magnets that are measured to have one of about 1 eV or more."}, "notes": ["The calculation keeps the crystal's symmetry, so it could miss a gap that needs orbitals or charges to order, or atoms to pair.", "The remaining notes are on the crystal's structure and ground state.", "Without a U, r²SCAN can turn an insulating sulfide or selenide with moments into a metal, as r²SCAN did GaV₄S₈ in our tests, though most such metals had no gap in HSE06 either.", "r²SCAN can give a metal moments that are too large, or that the real one lacks, and can choose the wrong order."], "caution": "The crystal's structure or ground state is in some doubt; see the notes after the results.", "values": {"band_gap_eV": 0.0}, "structure": {"cell": {"a": 7.294, "c": 20.762}, "sites": [["La", "3a", 0, 0, 0], ["Cr", "3b", 0, 0, 0.5], ["Cr", "9d", 0.5, 0, 0.5], ["Se", "6c", 0, 0, 0.2353], ["Se", "18h", 0.1635, 0.8365, 0.5681]], "relaxed_in": "r²SCAN", "starting_structure": "a calculated one from the Alexandria database"}, "ground_state": {"method": "r²SCAN", "program": "dft", "energy_above_hull_meV_per_atom": 48, "band_gap_eV": 0.0, "magnetic_order": "ferromagnetic", "kind_of_order_is_decided_in_this_method": false}, "notes_on_the_results": {"notes": ["It isn't counted as a half-metal in HSE06: the minority spin has a gap of 1.76 eV, but the Fermi level lies at or beyond its lower edge.", "The remaining notes are on the crystal's structure and ground state.", "The magnetic order is undecided, since the lowest states are too close to rank with confidence.", "The ground state's Fermi level lies about 0.3 eV below a gap of about 0.8 eV, with 1 hole between them for every 13 atoms."]}, "run_times": {"this_property": ["HSE06 single point with band energies (13 atoms, 4×4×4 k-mesh, bands at 3 k-points, spin-polarised): 8.5 min on 16 vCPUs (AMD EPYC).", "HSE06 single point with band energies (13 atoms, 4×4×4 k-mesh, bands at 3 k-points, spin-polarised): 3.9 min on 32 vCPUs (AMD EPYC).", "PBEsol+U single point, 6 runs (13 atoms, 2×2×2 k-mesh, spin-polarised): 11 to 21 s each on 4 vCPUs (AMD EPYC), summing to 1.7 min.", "PBEsol+U search for the lowest filling of the orbitals (13 atoms, 2×2×2 k-mesh, spin-polarised, light settings): 28 s on 4 vCPUs (AMD EPYC).", "Together these used 4.5 vCPU-hours."]}}